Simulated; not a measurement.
{"formula": "MnTi5Te10", "space_group": "P-1", "property": "magnetic moments under pressure", "method": {"name": "r²SCAN+rVV10, from cells of slightly less and more volume with the shape and atoms relaxed, at 0 K", "program": "dft", "known_error": "In our tests of r²SCAN on three strongly magnetic metals, the net moment's fall with pressure was within 12% of the measured one in two of them, but three times too small in YFe₂, and in 29 crystals whose d ln m/d ln V was 1 or more, another meta-GGA found no magnetic order in half, and typically differed by a factor of two in the rest."}, "notes": ["The values leave out spin–orbit coupling.", "The remaining notes are on the crystal's structure and ground state.", "r²SCAN+rVV10 can give a metal moments that are too large, or that the real one lacks, and can choose the wrong order."], "caution": "The crystal's structure or ground state is in some doubt; see the notes after the results.", "values": {"log_moment_slope_with_log_volume": 2.01, "hydrostatic_bulk_modulus_GPa": 35.8}, "structure": {"cell": {"a": 6.66, "b": 7.637, "c": 9.346, "alpha": 107.53, "beta": 110.6, "gamma": 90.29}, "sites": [["Mn", "1a", 0, 0, 0], ["Ti", "1e", 0.5, 0.5, 0], ["Ti", "2i", 0.0928, 0.7074, 0.2001], ["Ti", "2i", 0.3122, 0.1019, 0.6006], ["Te", "2i", 0.0196, 0.9396, 0.6939], ["Te", "2i", 0.1848, 0.4495, 0.6987], ["Te", "2i", 0.2221, 0.3557, 0.1097], ["Te", "2i", 0.3884, 0.853, 0.0962], ["Te", "2i", 0.4127, 0.7455, 0.5002]], "relaxed_in": "r²SCAN+rVV10", "starting_structure": "a guess, made by putting other elements into another crystal's structure, and relaxing or resizing it with learned potentials"}, "ground_state": {"method": "r²SCAN+rVV10", "program": "dft", "energy_above_hull_meV_per_atom": 6, "magnetic_order": "ferrimagnetic", "kind_of_order_is_decided_in_this_method": false}, "notes_on_the_results": {"notes": ["With 2% less and more volume (steps of 0.02 in ln V), and the shape and atoms relaxed, in the same magnetic order, the pressure changes by +0.75 and −0.68 GPa, which is a bulk modulus of 35.8 GPa. Each 1% of volume changes a by 0.22%, b by 0.48% and c by 0.37%, and the angles too.", "The integral of the spin density's size, which is 0.44 μB per atom, changes by −4.11% when squeezed and by +3.92% when stretched, so d ln m/d ln V is 2.01. The net moment changes by +0.046 and −0.058 μB per formula unit.", "The remaining notes are on the crystal's structure and ground state.", "The magnetic order is undecided, since the lowest states are too close to rank with confidence."]}, "run_times": {"this_property": ["r²SCAN+rVV10 relaxation in a fixed cell, 9 runs (16 atoms, 240 k-points, spin-polarised): from 97 s (4 steps) to 9.0 min (5 steps) on 16 vCPUs, summing to 39 min."]}}